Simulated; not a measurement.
{"material": "amorphous Ta₅₇Ti₄₃ oxide", "nominal_atomic_percent": {"O": 69.56, "Ta": 17.35, "Ti": 13.09}, "how_its_cells_were_made": "The learned potential PET-MAD-S 1.6 cooled 6 melts of about 101 atoms (starting temperature 4100 to 4300 K) at 90 to 94 K/ps, with its pressure corrected to DFT's, to 45% of their starting temperature, and then to 300 K in a few ps. VASP, in r²SCAN+rVV10 without spin, then relaxed each glass's atoms and volume at 0 K. Springs kept the hot anions from pairing. So fast a quench leaves more disorder than a real glass has, and the composition may really crystallise or unmix.", "cell": "Number 1 of 6. One cell's values scatter about the glass's.", "atoms_in_the_cell": {"O": 71, "Ta": 18, "Ti": 13}, "structure": {"method": "A learned potential's quench, last relaxed in r²SCAN+rVV10 by our DFT code.", "cubic_cell_side_angstrom": 11.024, "positions_angstrom": {"O": [[1.79, 0.43, 9.06], [3.43, 7.65, 4.82], [11.01, 6.2, 5.93], [4.91, 7.04, 8.01], [9.5, 5.47, 3.15], [9.16, 2.46, 3.2], [10.47, 7.46, 1.88], [7.09, 4.18, 3.83], [3.49, 7.97, 10.12], [2.3, 6.33, 6.79], [4.64, 8.18, 2.33], [0.85, 9.26, 10.24], [1.42, 3.89, 7.24], [5.26, 4.41, 10.28], [6.96, 6.68, 3.15], [8.24, 4.36, 5.99], [2.76, 1.9, 6.64], [7.62, 7.83, 6.96], [10.29, 10.86, 2.72], [9.11, 8.23, 9.93], [6.3, 7.76, 10.15], [1.83, 1.47, 1.7], [4.8, 3.38, 5.23], [5.5, 9.56, 7.21], [4.68, 5.58, 3.17], [10.16, 8.52, 7.11], [4.94, 6.37, 0.65], [0.52, 6.87, 8.74], [4.92, 10.69, 2.66], [8.35, 3.32, 9.83], [8.03, 8.42, 1.44], [9.99, 4.54, 8.33], [0.2, 1.61, 7.2], [7.42, 5.45, 0.83], [10.03, 2.35, 0.62], [3.77, 1.8, 3.35], [4.28, 10.58, 9.29], [3.3, 3.81, 1.03], [10.58, 3.54, 5.17], [10.01, 10.56, 8.63], [6.05, 9.84, 0.46], [6.19, 1.15, 4.47], [10.38, 5.25, 0.25], [4.47, 1.31, 0.88], [2.85, 5.46, 9.38], [5.85, 3.2, 1.75], [2.33, 8.83, 8.06], [10.18, 10.67, 5.58], [2.01, 6.23, 0.87], [0.76, 3.06, 9.7], [3.26, 9.85, 0.57], [6.15, 8.9, 4.63], [6.25, 3.92, 7.46], [4.14, 10.8, 5.21], [9.08, 8.36, 4.27], [8.91, 10.87, 0.29], [6.09, 1.64, 9.68], [7.4, 0.93, 1.97], [5.71, 6.23, 5.55], [1.33, 6.31, 3.52], [1.12, 1.16, 4.62], [7.91, 10.53, 6.39], [7.53, 5.64, 8.88], [0.88, 8.83, 5.01], [2.18, 3.59, 4.33], [2.04, 10.09, 3.09], [3.48, 2.53, 9.37], [8.46, 2.04, 7.53], [0.78, 3.98, 2.18], [7.11, 9.94, 9.05], [5.43, 1.1, 6.92]], "Ta": [[0.48, 10.56, 4.15], [3.16, 0.1, 2.0], [6.2, 4.99, 2.29], [1.9, 2.17, 8.44], [3.11, 7.07, 8.38], [7.85, 9.45, 10.85], [9.25, 1.14, 1.81], [10.65, 8.6, 8.99], [8.08, 3.92, 8.01], [8.79, 7.34, 2.77], [9.65, 0.6, 7.19], [5.11, 7.4, 4.05], [5.7, 1.4, 2.66], [6.21, 4.47, 5.63], [1.57, 7.14, 5.13], [0.48, 5.83, 1.82], [10.14, 3.71, 10.31], [4.78, 8.46, 0.49]], "Ti": [[2.34, 3.04, 2.48], [4.21, 1.61, 5.56], [1.19, 2.85, 5.58], [9.14, 3.99, 4.23], [8.79, 8.93, 6.04], [5.87, 10.48, 5.55], [2.53, 9.85, 9.6], [0.43, 5.47, 7.48], [6.37, 8.28, 8.13], [4.86, 2.55, 10.6], [5.72, 0.2, 8.55], [6.49, 5.81, 10.32], [3.45, 5.34, 0.08]]}}, "density": {"method": "The volume that VASP's r²SCAN+rVV10 gave after the learned potential's quench.", "known_error": "It was 4% from the measured density (root mean square) in 45 oxide glasses and dense films.", "g_per_cm3": 6.22}, "thermal_conductivity": {"method": "Calculated by the harmonic theory of Allen and Feldman, in r²SCAN+rVV10 without spin, by our plane-wave PAW DFT code. That relaxed the cell's atoms again at its volume, to 0.003 eV/Å, and found its force constants by perturbation theory, at 500 eV and Γ. They were interpolated to 4×4×4 wavevectors, with the long-ranged forces of the Born charges. A mode's diffusivity sums its couplings to the others by the heat flux, and we gave that sum's delta function a Gaussian's standard deviation of 1.1 meV, which is four spacings of the lower half of the modes. The modes have Bose–Einstein statistics, and the structure is frozen at every temperature. Anharmonicity, the long free paths of sound waves, any electrons' heat and a film's interfaces are left out.", "known_error": "It usually reads low, and it failed its check on films. For about 55 bulk oxide glasses at room temperature, it gave a median 0.8 of the measured value, and 0.65 to 1.1 for eight in ten. About a quarter of those were measured as diffusivities, which we multiplied by our own heat capacities. For 19 oxide and nitride films the median was 0.8 too, but that range was 0.5 to 1.6, and it predicted the changes between one laboratory's films no better than assuming none. In–Zn and In–Ga–Zn oxides read 0.45 to 0.75, and no oxide of Hf or Zr could be checked. Other temperatures are nearly unchecked, and the cold values can be much lower still, as Si₃N₄'s was at 100 K.", "at_300_k_w_per_m_k": 0.725, "along_x_y_and_z_at_300_k_w_per_m_k": [0.678, 0.741, 0.758], "by_temperature_w_per_m_k": {"100 K": 0.36, "150 K": 0.498, "200 K": 0.598, "250 K": 0.671, "300 K": 0.725, "400 K": 0.797, "500 K": 0.839, "600 K": 0.865}}, "dielectric_response": {"method": "Perturbation theory in r²SCAN+rVV10 by our DFT code, on a shifted 2×2×2 mesh, with the ions' part from the harmonic modes at Γ. One soft mode can dominate that part in a cell.", "known_error": "These weren't themselves checked against measurements. In 356 oxide cells both constants were a median 2% above those of a method in VASP, whose static constant erred by about 25% against measured oxides. That one was 1.6 to 1.8 times too high for five of nine films with much La or Zr, and only 0.4 to 0.6 of the four highest measured constants, those of Nb₂O₅, SrTa₂O₆, LaLuO₃ and a bismuth borate.", "electronic_dielectric_constant": 4.62, "static_dielectric_constant": 24.5, "mean_born_charges_e": {"O": -2.55, "Ta": 6.37, "Ti": 5.1}}, "run_times": ["r²SCAN+rVV10 relaxation, perturbation theory with a field and Allen–Feldman sums in our DFT code (102 atoms): 581 s on 16 vCPUs (AMD EPYC)."]}